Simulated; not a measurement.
{"formula": "MoIrZn", "space_group": "P4mm", "property": "Mössbauer parameters", "of": {"nucleus": "193Ir"}, "method": {"name": "r²SCAN", "program": "dft", "known_error": "These runs use's own PAW data, which differ from the ground state's."}, "notes": ["Spin–orbit coupling is left out, which can move the gradients at and beside Ir. In our tests it moved some heavy elements' by next to nothing, and Bi's in Bi₂Se₃ by over half."], "structure": {"cell": {"a": 2.793, "c": 11.074}, "sites": [["Mo", "1a", 0, 0, 0], ["Mo", "1a", 0, 0, 0.3466], ["Ir", "1b", 0.5, 0.5, 0.1668], ["Ir", "1b", 0.5, 0.5, 0.5087], ["Zn", "1a", 0, 0, 0.6686], ["Zn", "1b", 0.5, 0.5, 0.8284]], "relaxed_in": "r²SCAN", "starting_structure": "a calculated one from the Alexandria database"}, "values": {"sites": {"Ir1": {"isomer_shift_mm_per_s": 0.99, "quadrupole_splitting_mm_per_s": -0.81, "Vzz_1e21_V_per_m2": -5.23, "asymmetry": 0, "Vzz_axis": "along c"}, "Ir2": {"isomer_shift_mm_per_s": 0.53, "quadrupole_splitting_mm_per_s": 2.31, "Vzz_1e21_V_per_m2": 14.9, "asymmetry": 0, "Vzz_axis": "along c"}}, "mean_isomer_shift_mm_per_s": 0.76}, "ground_state": {"method": "r²SCAN", "program": "dft", "energy_above_hull_meV_per_atom": 58, "magnetic_order": "none"}, "notes_on_the_results": {"notes": ["The parameters are for atoms at rest. Velocities are for the γ ray of 73 keV. The splitting has the sign of eQVzz, for the ground level's tabulated quadrupole moment Q of +751 mb (Stone, IAEA, INDC(NDS)-0833, 2021). A site's number counts its element's sites in the structure's order.", "By Löwdin's projections in the DFT code, Ir1's d orbitals hold 7.85 electrons, and dxy + dx²−y² − (dxz + dyz)/2 − dz² is +0.01, with z along the axis of Vzz; Ir2's d orbitals hold 8.10 electrons, and dxy + dx²−y² − (dxz + dyz)/2 − dz² is −0.05, with z along the axis of Vzz. These counts move charge from anions to cations, so they compare only between sites with like neighbours, and to about 0.03 electron. A positive imbalance makes Vzz more positive, but uneven p orbitals, which aren't counted, often outweigh it.", "The isomer shift is against Ir metal, from the density at the nucleus by a straight line that is fitted to the measured shifts of 7 sites. So few sites make the known error itself unsure, and five of them are complex ions, which we calculated in salts of our own choice."]}, "run_times": {"this_property": ["r²SCAN single point with electric field gradients (6 atoms, 4,410 k-points): 87 s on 4 vCPUs (Intel Xeon).", "r²SCAN single point with electric field gradients on a coarser k-mesh as a check (6 atoms, 2,048 k-points): 36 s on 4 vCPUs (Intel Xeon).", "r²SCAN single point (6 atoms, 972 k-points): 30 s on 4 vCPUs (AMD EPYC).", "Together these used 10 vCPU-minutes."]}}